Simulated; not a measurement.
{"series": "Zn adatoms on faces of Ta", "what_changes": "the face", "about": "These values are gathered from the members' own records, and the series may have further members that aren't given here. A pair of members is compared in the methods that have both. The methods disagree on it if two put it in opposite orders, each by more than any stated margin, and it's otherwise too close to tell if one is within that margin. Signs are counted likewise. A percentage is null where the mean size is within the margin. Agreement between methods doesn't show that they're right.", "quantities": [{"quantity": "barrier for hopping, in the easiest direction, in eV", "methods_and_checks": ["Plane-wave PAW in the DFT code. Sites and paths were searched on a learned potential that was corrected to each member's first method, and were converged in every semilocal one, while any hybrid's values are single points. A barrier for hopping is the highest saddle on the lowest route that was found from the adatom's lowest site to a copy of it, less that site's energy. On flat faces, mostly of metals, r²SCAN+rVV10's barriers have a median error of 26% against 87 measurements, which misses our mark of 20%."], "members": [{"member": "Ta(100)", "r²SCAN+rVV10": 0.742, "PBEsol": 0.666, "RPBE": 0.431}, {"member": "Ta(110)", "r²SCAN+rVV10": 0.177, "PBEsol": 0.204, "RPBE": 0.139}], "agreement": {"margin": 0.02, "all methods": {"on_each_member's_sign": {"agree": 2, "disagree": 0}, "on_each_pair's_order": {"agree": 1, "disagree": 0}}, "PBEsol against r²SCAN+rVV10": {"on_each_member's_sign": {"agree": 2, "disagree": 0}, "on_each_pair's_order": {"agree": 1, "disagree": 0}, "mean_difference": -0.0245, "mean_absolute_difference_as_percent_of_the_mean_size": 11.2, "mean_absolute_difference_in_changes_between_members_as_percent_of_their_mean_size": 18.2}, "RPBE against r²SCAN+rVV10": {"on_each_member's_sign": {"agree": 2, "disagree": 0}, "on_each_pair's_order": {"agree": 1, "disagree": 0}, "mean_difference": -0.174, "mean_absolute_difference_as_percent_of_the_mean_size": 38.0, "mean_absolute_difference_in_changes_between_members_as_percent_of_their_mean_size": 48.3}}}, {"quantity": "adsorption energy, in eV", "methods_and_checks": ["Plane-wave PAW in the DFT code. Sites and paths were searched on a learned potential that was corrected to each member's first method, and were converged in every semilocal one, while any hybrid's values are single points. An adsorption energy is from the clean slab and the free atom, and is negative where the atom binds. Against 26 measured adsorption energies of metal atoms, nearly all on metals, r²SCAN+rVV10's median error is 26% (0.53 eV; always guessing the measured median gives 15%), and it binds too strongly in 21. That misses our mark of 10%."], "members": [{"member": "Ta(100)", "r²SCAN+rVV10": -1.948, "PBEsol": -1.807, "RPBE": -1.048}, {"member": "Ta(110)", "r²SCAN+rVV10": -2.013, "PBEsol": -1.841, "RPBE": -1.206}], "agreement": {"margin": 0.02, "all methods": {"on_each_member's_sign": {"agree": 2, "disagree": 0}, "on_each_pair's_order": {"agree": 1, "disagree": 0}}, "PBEsol against r²SCAN+rVV10": {"on_each_member's_sign": {"agree": 2, "disagree": 0}, "on_each_pair's_order": {"agree": 1, "disagree": 0}, "mean_difference": 0.156, "mean_absolute_difference_as_percent_of_the_mean_size": 7.9, "mean_absolute_difference_in_changes_between_members_as_percent_of_their_mean_size": 47.7}, "RPBE against r²SCAN+rVV10": {"on_each_member's_sign": {"agree": 2, "disagree": 0}, "on_each_pair's_order": {"agree": 1, "disagree": 0}, "mean_difference": 0.853, "mean_absolute_difference_as_percent_of_the_mean_size": 43.1, "mean_absolute_difference_in_changes_between_members_as_percent_of_their_mean_size": 143.1}}}]}